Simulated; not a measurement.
{"formula": "FeI2", "space_group": "P-3m1", "property": "relaxed structure and ground state", "method": {"name": "revPBE+D3", "program": "dft", "in_general": "The crystal is relaxed with density functional theory in a plane-wave PAW code, using revPBE+D3, with spin. That is revPBE, a GGA functional, with the D3(BJ) correction for dispersion forces. DFT starts from a learned potential's guess (PET-MAD or PET-OMat) where that lies near the starting structure, and from the starting structure too where the guess goes far. A few collinear magnetic orders are tried wherever a moment survives, and the relaxation keeps the starting symmetry unless such an order lowers it. All this is at 0 K, for perfectly ordered crystals, without zero-point energy, spin–orbit coupling or a Hubbard U.", "caveats": ["The ground state's runs didn't search the filling of the open d or f shell, so a state of lower energy, perhaps with a gap, may have been missed."]}, "caution": "Some of these results are doubtful; see the notes after them.", "structure": {"cell": {"a": 3.954, "c": 6.511}, "sites": [["Fe", "1a", 0, 0, 0], ["I", "2d", "1/3", "2/3", 0.2522]], "relaxed_in": "revPBE+D3", "starting_structure": "a calculated one from the Materials Project", "before_relaxation": {"space_group": "P-3m1", "cell": {"a": 4.038, "c": 7.041}, "sites": [["Fe", "1a", 0, 0, 0], ["I", "2d", "1/3", "2/3", 0.2272]]}}, "values": {"volume_Å3_per_atom": 29.39, "density_g_per_cm3": 5.83, "formation_energy_eV_per_atom": -0.194, "band_gap_eV": 0.0, "magnetic_order": "antiferromagnetic", "net_spin_moment_μB_per_formula_unit": 0.0, "largest_atomic_spin_moment_μB": 3.42}, "measured": ["Measured at an unlisted temperature: a = 4.040 Å and c = 6.750 Å (Wyckoff, Crystal Structures, volume 1, 1963; COD 9009103). The relaxed volume is 7.6% smaller. Only the cell is compared, since that entry's coordinates are uncertain."], "notes_on_the_results": {"notes": ["Relaxed FeI₂: space group P-3m1, 3 atoms in the primitive cell, 29.39 Å³ per atom, 5.83 g/cm³", "Neighbours: Fe has 6 I at 2.81 Å [FeI₆ octahedron]. I has 3 Fe at 2.81 Å. The shortest Fe–Fe distance is 3.95 Å.", "The strongest bonds, judged by their lengths, form layers, and the shortest contact between those is I–I at 3.95 Å.", "Formation energy: −0.194 eV per atom, from ferromagnetic bcc Fe (space group Im-3m) and solid I₂ (space group Cmce).", "D3's coefficients for Fe aren't steady in this crystal. As its lengths go from 85% to 102%, their change moves D3's energy by 164 meV per atom, by the program s-dftd3. In our tests of HSE06+D3, crystals in which it moved by over 8 meV per atom typically came out 2% larger in volume than in r²SCAN+rVV10, and others 3% smaller. So this cell and its energy may be false.", "Magnetism: antiferromagnetic, with no net moment. Spins are parallel out to 3.95 Å, and opposed in all of the Fe–Fe pairs at 6.51 Å and in none at 6.85 Å. The spins form alternating (001) layers, 6.5 Å apart. The moments within atomic spheres, whose radii are about 0.4 of each atom's shortest bond and so grow with it, are Fe ±3.42, I ±0.15 μB.", "This is the lowest state found from 15 collinear starts. On the structure relaxed from parallel spins, rougher runs with fewer k-points give the states these energies in meV per Fe, by the share of Fe–Fe pairs that are opposed: this order (none at 3.95 Å, all at 6.58 Å and none at 6.85 Å), −17.5; parallel, 0; 2/3 at 3.95 Å, none at 6.58 Å and 2/3 at 6.85 Å, +15.7; 2/3 at 3.95 Å, none at 6.58 Å and 1/3 at 6.85 Å, +18.7. With each relaxed and with the full k-points, this state lies 18.5 meV per Fe below parallel spins. The list leaves out further states, from +19.8 up.", "The Fe ions lie on a symmetry axis with their d level partly filled. Uniform strains that split it led to no clearly lower state, but no run started from a Jahn–Teller distortion that alternates from ion to ion. So revPBE+D3 could have missed a gap that needs such a distortion, or an order of the orbitals or charges.", "Band gap (revPBE+D3): none, so it is a metal. The density of states at the Fermi level, averaged over about 0.1 eV, is 0.86 per eV per atom."], "on_the_method": {"caveats": ["D3's coefficients for Fe aren't steady in this crystal. As its lengths go from 85% to 102%, their change moves D3's energy by 164 meV per atom, by the program s-dftd3. In our tests of HSE06+D3, crystals in which it moved by over 8 meV per atom typically came out 2% larger in volume than in r²SCAN+rVV10, and others 3% smaller. So this cell and its energy may be false.", "D3's coefficients change steeply with this crystal's size, which may have given it a false cell, energy, modulus or magnetic order."]}}, "run_times": {"this_calculation": ["revPBE+D3 single point, 23 runs: from 1 s (3 atoms, 243 k-points, light settings) to 32 s (6 atoms, 144 k-points, spin-polarised, light settings) on 4 vCPUs, summing to 4.8 min.", "revPBE+D3 single point (6 atoms, 96 k-points, spin-polarised, light settings): 79 s on 16 vCPUs (AMD EPYC).", "revPBE+D3 relaxation, 5 runs (3 atoms): from 5 s (288 k-points, 2 steps) to 2.6 min (405 k-points, spin-polarised, 19 steps) on 4 vCPUs (Intel Xeon), summing to 4.5 min.", "revPBE+D3 relaxation, 2 runs (spin-polarised): 30 s (3 atoms, 2,890 k-points, 2 steps) and 57 s (6 atoms, 1,445 k-points, 8 steps) on 16 vCPUs (AMD EPYC).", "revPBE+D3 single point with band energies (6 atoms, 1,445 k-points, bands at 178 k-points, spin-polarised): 18 s on 16 vCPUs (AMD EPYC).", "s-dftd3, D3 dispersion energies at several volumes (3 atoms): 1 s on 4 vCPUs (AMD EPYC).", "Together these used 86 vCPU-minutes."]}}